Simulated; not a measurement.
{"material": "I4/mmm In(101) on I4₁/amd ScPO₄(100)", "family": "metals on semiconductors and insulators", "design": {"substrate": "ScPO4", "film": "In", "fit": 1}, "method": "One abrupt interface between two stoichiometric slabs in vacuum, at 0 K, with the film strained to the substrate. Indices are on the axes of each space group's standard setting. Each crystal was relaxed beforehand in r²SCAN+rVV10 in VASP. The learned potential PET-MAD ranked its faces and endings, and with D3 chose the arrangement, and but for magnetic metals and some other magnets set the film's thinning and inner displacements and each slab's far face, which DFT holds as they are. r²SCAN+rVV10 in our DFT code (PAW, 480 eV, dipole correction) relaxed up to 6 Å on each side of the interface, and the same atoms of each slab alone, for up to three pairs of endings. The values are those of the pair with the highest work of separation less the cost of its two cuts, which is the potential's less what the bare slabs gain in DFT. Band edges are those of the unstrained bulk crystals in HSE06, plus any spin–orbit shift from r²SCAN in VASP, lined up by the atoms' potentials in each slab's middle, and followed to the interface along any field there.", "check_against_measurements": {"summary": "The barriers were compared with published measurements on 249 pairs, whatever face was measured and with a pair's two barriers related by its measured gap, and were 0.45 eV off for electrons and 0.53 for holes (root mean square), with the largest misses on wide gaps. Their differences between two substrates under one metal beat predicting none, though for electrons only narrowly without the gaps of over 5 eV, but those between two metals on one substrate didn't: they were 0.44 eV off against 0.38, though 70% of those measured at 0.2 eV or more had the right sign. The works were compared with those of 62 pairs, mostly from liquid drops on ceramics or glass and then raised by 28% (the median by which the solid metals' calculated surface energies exceed their liquids' measured surface tensions), and were 0.76 J/m² too high on average, most of all on nitrides, SiC and diamond, and their differences were worse than predicting none (1.04 against 0.54 J/m²). The dipole is unchecked. Where two metals' barriers were calculated to differ by 0.65 eV or more, the measured difference was typically a third of that, so a ranking of metals is the calculation's, and may not hold in real contacts. The 25 electron barriers that were calculated at 0.6 eV or less, with 1.5 eV or more for holes, were 0.5 eV too low on average. About a fifth of the library was added after this comparison: most of its magnets, ordered alloys and semimetals, every crystal of over 24 atoms, and those with Pr, Nd or a noble gas. Eleven electron barriers with those metals, seven of them Cr's, were then 0.77 eV off, or 0.43 without Cr on BN, which was 2.2 eV too low. Three more were stopped unfinished.", "properties": {"electron barrier": {"bar": "missed, with an error in a change of substrate of 0.63 eV, against a bar of 0.40 and 1.31 for predicting no change", "least_change_taken_as_resolved": "0.65 eV"}, "hole barrier": {"bar": "missed, with an error in a change of substrate of 0.80 eV, against a bar of 0.40 and 1.71 for predicting no change", "least_change_taken_as_resolved": "0.8 eV"}}, "failed": {"a barrier's change between two metals on one substrate": "an error of 0.44 eV, against a bar of 0.40 and 0.38 for predicting no change", "work of separation": "an error in a change of 1.04 J/m², against a bar of 0.45 and 0.54 for predicting no change"}}, "warnings": ["Nothing tests how far the two crystals would react in time, or whether this interface could be grown. Other faces, endings or oxygen contents can give very different values."], "caution": "Some of these results are doubtful; see the notes after them.", "substrate": {"formula": "ScPO4", "space_group": "I4_1/amd", "face": "(100)", "cells_in_the_ending": 1, "outer_planes_before_relaxing": "O₂, Sc₂P₂O₄ at 1.2 Å, O₂ at 2.4 Å", "on_the_relaxed_bare_face": "each element's outermost atom lies at a depth of 0.0 Å for O, 1.1 Å for P and 1.2 Å for Sc", "hse06_gap_eV": 6.71, "r2scan_rvv10_gap_without_spin_orbit_coupling_eV": 5.22, "spin_orbit_coupling_included": false, "bare_ionisation_energy_eV": 9.12, "bare_electron_affinity_eV": 2.41}, "film": {"formula": "In", "space_group": "I4/mmm", "face": "(101)", "cells_in_the_ending": 1, "outer_planes_before_relaxing": "In, In at 2.7 Å", "note": "The lattice lengths are the unstrained crystal's, and the bare levels the strained film's.", "bare_work_function_eV": 3.96}, "fit": "4 cells of In(101) on 1 of ScPO₄(100), with [10-1] along [001], in 38.0 Å² and 92 atoms; the film is strained by +0.6% and −0.8% in the plane and +0.4% along its normal", "values": {"electron_barrier_eV": 1.64, "hole_barrier_eV": 5.07, "work_of_separation_J_per_m2": 0.41, "shortest_distance_across_A": 2.51, "interface_dipole_eV": -0.09}, "standard_errors": {}, "definitions": {"electron_barrier_eV": "The substrate's conduction edge less the Fermi level.", "hole_barrier_eV": "The Fermi level less the substrate's valence edge.", "work_of_separation_J_per_m2": "The energy to part the interface into two relaxed slabs, with the film still strained.", "shortest_distance_across_A": "The shortest distance between an atom of the substrate and one of the film.", "interface_dipole_eV": "How far joining raises the film's levels against the substrate's, from where a common vacuum level puts them."}, "search": ["the learned potential PET-MAD, with D3's dispersion, relaxed 32 placings, and has a work of separation of 0.48 J/m² for this one", "ScPO₄ ends, before relaxing and in one cell of its face, in O₂, Sc₂P₂O₄ at 1.2 Å, O₂ at 2.4 Å"], "other_endings": [], "bonding": "shortest distance across 2.51 Å (In–O, the film's atom first); contacts within 1.17 times their covalent radii and 0.7 Å of both atoms' shortest: none", "structure": {"cell_A": [[5.797, 0.0, 0.0], [0.0, 6.562, 0.0], [0.0, 0.0, 46.08]], "symbols": "O O Sc Sc P P O O O O O O O O Sc Sc P P O O O O O O O O Sc Sc P P O O O O O O O O Sc Sc P P O O O O O O O O Sc Sc P P O O O O O O O O Sc Sc P P O O O O O O In In In In In In In In In In In In In In In In In In In In", "substrate_atoms": 72, "positions_from_the_learned_potential_A": [[4.74, 3.28, 7.04], [5.4, 0.0, 7.04], [1.36, 6.56, 8.28], [2.99, 3.28, 8.28], [5.79, 3.28, 8.12], [4.35, 6.56, 8.13], [1.02, 2.11, 8.11], [3.33, 1.17, 8.11], [1.02, 4.45, 8.11], [3.33, 5.39, 8.11], [5.25, 6.56, 9.41], [4.89, 3.28, 9.41], [1.91, 6.56, 10.31], [2.43, 3.28, 10.31], [4.37, 3.28, 11.48], [5.78, 0.0, 11.48], [2.89, 6.56, 11.5], [1.45, 3.28, 11.5], [3.86, 5.37, 11.5], [0.48, 4.47, 11.5], [3.86, 1.19, 11.5], [0.48, 2.09, 11.5], [2.42, 3.28, 12.68], [1.93, 0.0, 12.68], [4.83, 3.28, 13.59], [5.32, 0.0, 13.59], [1.45, 0.0, 14.78], [2.9, 3.28, 14.78], [0.0, 3.28, 14.78], [4.35, 0.0, 14.78], [0.97, 2.1, 14.78], [3.38, 1.19, 14.78], [0.97, 4.47, 14.78], [3.38, 5.38, 14.78], [5.32, 0.0, 15.96], [4.83, 3.28, 15.96], [1.93, 0.0, 16.87], [2.42, 3.28, 16.87], [4.35, 3.28, 18.06], [0.0, 0.0, 18.06], [2.9, 0.0, 18.06], [1.45, 3.28, 18.06], [3.87, 5.38, 18.06], [0.48, 4.47, 18.06], [3.87, 1.19, 18.06], [0.48, 2.1, 18.06], [2.42, 3.28, 19.25], [1.93, 0.0, 19.25], [4.83, 3.28, 20.15], [5.32, 0.0, 20.15], [1.47, 0.0, 21.28], [2.89, 3.28, 21.28], [0.0, 3.28, 21.33], [4.35, 0.0, 21.33], [0.97, 2.09, 21.35], [3.38, 1.19, 21.35], [0.97, 4.47, 21.35], [3.38, 5.38, 21.35], [5.33, 0.0, 22.53], [4.82, 3.28, 22.53], [1.97, 6.56, 23.45], [2.38, 3.28, 23.45], [4.3, 3.28, 24.52], [0.05, 0.0, 24.53], [2.91, 6.56, 24.68], [1.44, 3.28, 24.68], [3.92, 5.39, 24.72], [0.44, 4.45, 24.71], [3.91, 1.17, 24.71], [0.43, 2.11, 24.71], [2.46, 3.28, 25.82], [1.89, 6.55, 25.83], [4.04, 4.71, 39.04], [3.05, 6.34, 36.33], [4.95, 6.35, 33.69], [3.8, 4.74, 31.06], [2.33, 3.15, 28.22], [1.14, 6.35, 39.04], [0.15, 1.42, 36.33], [2.06, 1.43, 33.69], [0.9, 6.39, 31.0], [5.21, 4.63, 28.3], [4.04, 1.43, 39.04], [3.05, 3.06, 36.33], [4.95, 3.07, 33.69], [3.8, 1.45, 31.07], [2.29, 6.43, 28.2], [1.14, 3.07, 39.04], [0.15, 4.7, 36.33], [2.06, 4.71, 33.69], [0.9, 3.1, 31.01], [5.13, 1.35, 28.27]], "relaxed_positions_A": [[4.74, 3.28, 7.04], [5.4, 0.0, 7.04], [1.36, 6.56, 8.28], [2.99, 3.28, 8.28], [5.79, 3.28, 8.12], [4.35, 6.56, 8.13], [1.02, 2.11, 8.11], [3.33, 1.17, 8.11], [1.02, 4.45, 8.11], [3.33, 5.39, 8.11], [5.25, 6.56, 9.41], [4.89, 3.28, 9.41], [1.91, 6.56, 10.31], [2.43, 3.28, 10.31], [4.37, 3.28, 11.48], [5.78, 0.0, 11.48], [2.89, 6.56, 11.5], [1.45, 3.28, 11.5], [3.86, 5.37, 11.5], [0.48, 4.47, 11.5], [3.86, 1.19, 11.5], [0.48, 2.09, 11.5], [2.42, 3.28, 12.68], [1.93, 0.0, 12.68], [4.83, 3.28, 13.59], [5.32, 0.0, 13.59], [1.45, 0.0, 14.78], [2.9, 3.28, 14.78], [0.0, 3.28, 14.78], [4.35, 0.0, 14.78], [0.97, 2.1, 14.78], [3.38, 1.19, 14.78], [0.97, 4.47, 14.78], [3.38, 5.38, 14.78], [5.32, 0.0, 15.96], [4.83, 3.28, 15.96], [1.93, 0.0, 16.87], [2.42, 3.28, 16.87], [4.35, 3.28, 18.06], [0.0, 0.0, 18.06], [2.9, 0.0, 18.06], [1.45, 3.28, 18.06], [3.87, 5.38, 18.06], [0.48, 4.47, 18.06], [3.87, 1.19, 18.06], [0.48, 2.1, 18.06], [2.42, 3.28, 19.25], [1.93, 0.0, 19.25], [4.83, 3.28, 20.15], [5.32, 0.0, 20.15], [1.46, -0.0, 21.34], [2.89, 3.28, 21.34], [-0.0, 3.28, 21.34], [4.35, -0.0, 21.35], [0.97, 2.09, 21.34], [3.38, 1.19, 21.34], [0.97, 4.47, 21.34], [3.38, 5.37, 21.34], [5.33, -0.0, 22.53], [4.81, 3.28, 22.53], [1.96, 6.56, 23.43], [2.39, 3.28, 23.43], [4.3, 3.28, 24.6], [0.06, -0.0, 24.6], [2.91, 6.56, 24.66], [1.45, 3.28, 24.65], [3.91, 5.38, 24.67], [0.45, 4.45, 24.66], [3.91, 1.17, 24.67], [0.44, 2.1, 24.66], [2.46, 3.27, 25.8], [1.9, 6.55, 25.8], [3.73, 4.74, 39.06], [2.74, 6.37, 36.35], [4.64, 6.38, 33.71], [3.84, 4.75, 31.0], [2.28, 3.09, 28.29], [0.84, 6.38, 39.06], [-0.16, 1.45, 36.35], [1.75, 1.46, 33.71], [0.89, 6.39, 31.08], [5.14, 4.71, 28.11], [3.73, 1.45, 39.06], [2.74, 3.09, 36.35], [4.64, 3.1, 33.71], [3.84, 1.47, 31.0], [2.28, 6.37, 28.28], [0.84, 3.09, 39.06], [-0.16, 4.73, 36.35], [1.75, 4.74, 33.71], [0.88, 3.11, 31.09], [5.14, 1.43, 28.1]], "largest_force_eV_per_A": 0.058}, "notes_on_the_results": {"known_limit": "Against measurements of liquid metals on crystals with a gap, this method's works of separation did worse than predicting no change. They are those of ideal, clean faces, and can be many times the measured ones, above all on diamond, SiC and nitrides. ", "warnings": ["The calculated cell of In differs in shape from its measured one by over 5%, so the fit and the strains may not be the real crystal's."]}, "run_times": ["structure search with the learned potential PET-MAD and D3 (92 atoms): 172 s on 16 vCPUs (AMD EPYC).", "r²SCAN+rVV10 potentials and edges of a bulk crystal in our DFT code (12 atoms): 5 s on 16 vCPUs (AMD EPYC).", "HSE06 band edges of a bulk crystal in our DFT code (12 atoms): 14 s on 16 vCPUs (AMD EPYC).", "r²SCAN+rVV10 relaxation of a slab in our DFT code, 3 runs (20 to 92 atoms): 61 to 403 s each on 16 vCPUs (AMD EPYC, Intel Xeon).", "r²SCAN+rVV10 single point of a slab in our DFT code, 3 runs (20 to 92 atoms): 34 to 221 s each on 16 vCPUs (Intel Xeon)."]}